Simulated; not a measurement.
{"film": "amorphous In–Ga oxide (In:Ga = 1:1)", "defect": "an oxygen vacancy", "method": "Plane-wave PAW DFT in VASP 6.6.1, with the potentials In_d, Ga_d_GW, Zn, O and H, at 450 eV, in a periodic amorphous cell of about 72 metal atoms, made self-consistent at the one k-point (¼, ¼, ¼). Each run begins with a rough one in PBEsol, which in a charged cell gives a BRMIX warning, as it starts from neutral atoms. Every run is a single point at a structure that r²SCAN relaxed in our DFT code, in a cell that a learned potential had quenched. A defect's structure is a minimum from a search about one site. It needn't be the lowest there, nor its charge the stable one. The cell has one defect for about 100 O, and a uniform background cancels any charge. Its O are matched to the perfect film's by the least movement, which also names any vacant site, and a distance from the defect is from the nearest of that site and its H. The O K edge is the absorption of X-rays by one O's 1s electron, in the dipole approximation, as the mean of three polarisations. The cell is made self-consistent, without spin, with a whole 1s electron or half of one taken from that O and from the cell, in the meta-GGA r²SCAN or LAK. With that density held, the empty levels are found at four special k-points. A line's energy is its level, plus the cost in total energy of the whole hole in the same functional, plus one constant for each method, which puts crystalline ZnO's highest peak at 537.6 eV, the median of seven published spectra, which span 1.1 eV. Lines are Gaussians, 1 eV wide at half height, and there are no vibrations or excitations of a second electron. Everything is for 528 to 548 eV. The edge is where the cross-section first reaches 0.25 Mb, the mean energy is weighted by it, and a peak is a maximum that stands out by 3% of the highest. An initial-state shift is the depth of r²SCAN's 1s level with no hole, less the mean in the perfect cell. For that, the levels of the half of the atoms that lie furthest from the defect are aligned with the perfect cell's. The O is the hydroxyl's, or at a vacancy the one within 4 Å whose level the vacancy changes most, up or down. It's compared with the O at the same site of the perfect film. A film's spectrum would be the mean over all its O. The initial-state shifts aren't corrected for the charged defect's periodic images or background. In, Ga and Zn count as bonded to O within 2.65, 2.35 and 2.5 Å, and to H within 2.45, 2.2 and 2.25, and H to O within 1.3.", "film's_making": "The film is modelled by 8 cubic, periodic and stoichiometric cells of 180 atoms, with no surface and no hydrogen of their own. A learned potential cooled each from a melt, at 10 K/ps from 1,900 to 700 K, at no pressure. r²SCAN relaxed the cells to zero pressure, though a cube keeps a shear stress of about 1 GPa, and aged them: it put a vacancy (neutral, and +2) or a proton at each O, or a hydride beside each metal atom, relaxed, undid that and relaxed again, and kept any form that was over 0.04 eV lower with no O–O or metal–metal bond. A wider search can still find lower ones. A sputtered or ALD film isn't made so, and its structure may differ.", "known_errors": "At three sites in r²SCAN with a whole hole, a 3×3×3 mesh in place of the four k-points changed the cross-section by 1% on average, and moved the edge and peaks by at most 0.1 eV, though a faint peak can come or go. No larger cell was tried, and no second code has repeated a spectrum.", "lab_check": "Six measured peaks of crystalline β-Ga₂O₃, In₂O₃ and Mg(OH)₂ were compared with our nearest ones. On the scale that we had fixed beforehand, from the highest peaks of ZnO and MgO, r²SCAN's with a whole hole were 1.0 eV off on average, or 30% of the peaks' spacing, which misses our bar of 15%. That matched different peaks of MgO, so after seeing the spectra we set the scale here on ZnO alone. On it the miss is 0.5 eV (15%) with a whole hole in either functional, which is no fresh test. Half a hole does as well on the oxides, but gives no separate first peak in the hydroxide. The heights weren't checked, and we found no measured spectrum of a film like these or of a defect.", "series": "O K edges: oxygen vacancies in amorphous In–Ga oxide (In:Ga = 1:1)", "cell": {"name": "cell 3, site 149, from a later search", "atoms_with_no_defect": "In36 Ga36 O108", "side_Å": 13.2, "film's_density_g/cm³": 6.02}, "charge": "+2", "metals_about_the_vacant_site_in_the_perfect_film": "InGa2", "atoms_within_4_Å_of_the_defect_or_described_below,_by_their_numbers_in_this_cell,_xyz_in_Å": "the vacant site: 0.00 0.00 0.00; O 157: 0.69 -1.12 -0.73; Ga 48: -1.10 -0.98 -1.01; O 178: -2.04 0.57 -0.58; Ga 69: 2.20 -0.54 0.24; In 33: -1.29 2.02 0.81; O 176: 0.21 1.41 2.18; O 127: 0.11 2.63 -0.73; O 121: 1.40 -1.88 1.55; O 132: -1.46 -0.97 2.30; O 106: -1.99 -2.36 -0.21; In 19: 1.17 -0.88 -2.78; O 159: 2.78 0.86 1.28; O 107: -1.03 -1.02 -2.83; O 103: 2.82 0.10 -1.54; In 31: -0.87 -2.84 1.64; Ga 44: -0.39 0.14 3.40; O 128: 0.79 1.22 -3.22; Ga 41: 1.96 2.26 2.35; In 2: -0.68 2.63 -2.71; O 167: -2.82 1.45 2.33", "O": "atom 178", "is": "the most changed O within 4 Å", "neighbours_(and_how_many_O_each_metal_has)": "Ga at 1.86 Å (4 O), In at 2.12 Å (5 O), In at 2.14 Å (5 O)", "from_the_defect_Å": 2.19, "in_the_perfect_film": "In at 2.09 Å (6 O), In at 2.10 Å (6 O), In at 2.13 Å (5 O)", "moved_from_there_Å": 0.67, "initial-state_shift_in_r²SCAN_eV": 0.52, "of_which_the_change_from_the_perfect_film_eV": 0.77, "absorption_in_the_perfect_film": {"cross-section_in_Mb_at_every_0.5_eV_from_528_eV": {"r²SCAN, whole hole": "0.00 0.00 0.00 0.00 0.01 0.04 0.12 0.30 0.58 0.96 1.19 0.99 0.68 0.52 0.46 0.56 0.77 0.86 0.73 0.61 0.50 0.46 0.48 0.50 0.49 0.48 0.45 0.43 0.41 0.40 0.41 0.39 0.40 0.38 0.36 0.37 0.39 0.39 0.38 0.39 0.40", "r²SCAN, half a hole": "0.00 0.00 0.00 0.01 0.03 0.09 0.19 0.31 0.51 0.89 1.24 1.16 0.84 0.59 0.55 0.70 0.93 0.99 0.89 0.74 0.62 0.59 0.61 0.61 0.60 0.59 0.58 0.54 0.49 0.49 0.47 0.46 0.45 0.43 0.43 0.43 0.43 0.41 0.41 0.42 0.44", "LAK, whole hole": "0.00 0.00 0.00 0.00 0.01 0.04 0.13 0.31 0.57 0.95 1.19 1.00 0.69 0.50 0.45 0.57 0.76 0.80 0.67 0.56 0.46 0.43 0.46 0.48 0.47 0.46 0.44 0.42 0.40 0.40 0.41 0.40 0.40 0.38 0.35 0.36 0.37 0.38 0.38 0.38 0.40"}, "peaks_in_eV_(and_Mb)": {"r²SCAN, whole hole": "533.0 (1.19), 536.4 (0.86), 539.5 (0.50)", "r²SCAN, half a hole": "533.1 (1.27), 536.3 (1.00)", "LAK, whole hole": "533.0 (1.19), 536.3 (0.81), 539.5 (0.48)"}, "edge_eV": {"r²SCAN, whole hole": 531.38, "r²SCAN, half a hole": 531.28, "LAK, whole hole": 531.36}, "mean_energy_eV": {"r²SCAN, whole hole": 538.35, "r²SCAN, half a hole": 538.42, "LAK, whole hole": 538.34}}, "absorption_with_the_defect": {"cross-section_in_Mb_at_every_0.5_eV_from_528_eV": {"r²SCAN, whole hole": "0.00 0.00 0.00 0.00 0.00 0.00 0.02 0.09 0.29 0.64 0.94 1.05 0.96 0.92 0.93 0.91 0.83 0.76 0.76 0.70 0.60 0.53 0.48 0.45 0.42 0.43 0.44 0.41 0.38 0.35 0.34 0.33 0.34 0.37 0.41 0.41 0.35 0.34 0.38 0.44 0.43", "r²SCAN, half a hole": "0.00 0.00 0.00 0.00 0.00 0.01 0.06 0.15 0.31 0.51 0.78 0.99 0.97 0.93 1.03 1.11 1.06 1.00 0.95 0.89 0.81 0.72 0.64 0.57 0.57 0.58 0.55 0.52 0.48 0.43 0.39 0.38 0.42 0.47 0.47 0.41 0.38 0.41 0.47 0.48 0.43", "LAK, whole hole": "0.00 0.00 0.00 0.00 0.00 0.00 0.02 0.09 0.31 0.66 0.96 1.07 0.98 0.92 0.89 0.84 0.78 0.74 0.74 0.67 0.57 0.51 0.46 0.43 0.41 0.42 0.42 0.40 0.37 0.35 0.34 0.33 0.34 0.37 0.41 0.39 0.34 0.33 0.37 0.43 0.41"}, "peaks_in_eV_(and_Mb)": {"r²SCAN, whole hole": "533.4 (1.05), 545.2 (0.42)", "r²SCAN, half a hole": "533.6 (1.01), 535.5 (1.11), 544.7 (0.48), 547.2 (0.49)", "LAK, whole hole": "533.4 (1.07), 545.1 (0.41)"}, "edge_eV": {"r²SCAN, whole hole": 531.92, "r²SCAN, half a hole": 531.82, "LAK, whole hole": 531.9}, "mean_energy_eV": {"r²SCAN, whole hole": 538.39, "r²SCAN, half a hole": 538.61, "LAK, whole hole": 538.36}}, "change_from_the_perfect_film_eV": {"edge": {"r²SCAN, whole hole": 0.55, "r²SCAN, half a hole": 0.54, "LAK, whole hole": 0.54}, "mean energy": {"r²SCAN, whole hole": 0.04, "r²SCAN, half a hole": 0.18, "LAK, whole hole": 0.02}}, "run_times": ["r²SCAN ground state, with core levels and field gradients, in VASP, 2 runs (179 to 180 atoms): 501 to 706 s each on 16 vCPUs (Intel Xeon).", "r²SCAN single point with a core hole, and its absorption at that density, in VASP, 2 runs (179 to 180 atoms): 2,080 to 2,503 s each on 16 vCPUs (AMD EPYC, Intel Xeon).", "r²SCAN single point with half a core hole, and its absorption at that density, in VASP, 2 runs (179 to 180 atoms): 2,356 to 2,406 s each on 16 vCPUs (AMD EPYC, Intel Xeon).", "LAK single point with a core hole, and its absorption at that density, in VASP, 2 runs (179 to 180 atoms): 3,049 to 3,826 s each on 16 vCPUs (AMD EPYC, Intel Xeon).", "LAK ground state, with core levels and field gradients, in VASP, 2 runs (179 to 180 atoms): 693 to 941 s each on 16 vCPUs (AMD EPYC, Intel Xeon)."]}